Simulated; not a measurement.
{"formula": "Y3P2S", "space_group": "Immm", "property": "optical response and colour of a metal", "method": {"name": "r²SCAN", "program": "dft", "known_error": "In our tests on 21 metals, its reflectance near 633 nm missed the measured one by 4 percentage points in the median, but by 19 to 28 in copper, TiN and AuAl₂, and in an earlier test by 38 in VN."}, "notes": ["The spectrum is that of independent particles, without local fields or spin–orbit coupling. The free electrons' damping isn't calculated, but taken as 0.1 eV. The transitions between bands are smeared by 0.1 eV, and their lifetimes, which would smooth peaks and dips, are left out.", "A reflectance is a flat surface's at normal incidence, and the colour is that of its mirror reflection in daylight. They and ε are means over polarisations. The film is free-standing and has that mean ε, and the sunlight is AM1.5G. The sphere is far smaller than the wavelength, and a value for a range is a mean over photon energy.", "The lowest plasmon is taken as the first energy at which ε₁ rises through zero with an ε₂ under 2, or under 5 if that zero is sharp. The strongest peak of energy loss can lie far higher."], "structure": {"cell": {"a": 3.985, "b": 5.624, "c": 11.953}, "sites": [["Y", "2a", 0, 0, 0], ["Y", "4i", 0, 0, 0.329], ["P", "4j", 0.5, 0, 0.1656], ["S", "2d", 0.5, 0, 0.5]], "relaxed_in": "r²SCAN", "starting_structure": "a calculated one from the Open Quantum Materials Database"}, "values": {"unscreened_plasma_energy_of_free_electrons_eV": 4.45, "least_unscreened_plasma_energy_over_polarisations_eV": 4.37, "polarisation_of_plasmon_and_onset": "none, as they are those of the mean ε", "lowest_plasmon_eV": 1.49, "interband_onset_eV": null, "width_of_clear_window_above_plasmon_eV": 0.42, "reflectance_percent": {"450 nm": 28, "550 nm": 25, "633 nm": 21, "650 nm": 19}, "permittivity_at_633_nm": {"ε1": 6.7, "ε2": 1.8}, "interband_ε2": {"0.5 eV": 3.1, "0.75 eV": 0.98, "1 eV": 0.45, "1.25 eV": 0.25, "1.5 eV": 0.17, "2 eV": 2.1, "3 eV": 6.8, "5 eV": 8.3}, "colour_CIELAB": {"L*": 57, "a*": -2, "b*": -5, "C*": 6}, "sunlight_absorbed_by_an_opaque_piece_percent": 57, "daylight_through_a_10_nm_film_percent": 63, "width_of_hyperbolic_range_eV": 0.0, "absorption_of_a_small_sphere_in_water_um2_per_um3": {"400 to 700 nm": 8.3, "700 to 1350 nm": 22}, "mean_interband_ε2_from_800_to_2500_nm": 0.72}, "ground_state": {"method": "r²SCAN", "program": "dft", "energy_above_hull_meV_per_atom": 0, "magnetic_order": "none"}, "notes_on_the_results": {"notes": ["The free electrons' plasma energy is 4.45 eV (4.4 along a, 4.6 along b and 4.4 along c). With the transitions between bands, the lowest plasmon lies at 1.49 eV, where the mean ε₁ rises through zero and ε₂, with the free electrons' part, is 0.77.", "Up to 8 eV, the mean ε₂ of the transitions between bands has a local peak of 8.4 at 4.9 eV. It is already over 1 at 0.3 eV, the lowest energy that is looked at, so no onset is given. But it falls under 1 higher up. Counting only energies below 5 eV, it stays there longest from 0.75 eV, and that stretch ends at 1.91 eV. It stays under 1 from the plasmon up to 1.91 eV, which is a clear window of 0.42 eV.", "At 633 nm, depending on the polarisation, it reflects 22% along a, 21% along b and 19% along c, a contrast of 4 points by the unrounded values.", "Between 0.5 and 5 eV, a small sphere of it in water absorbs with its most prominent peak at 1.30 eV, where its cross-section for each volume is 124 μm² per μm³ and ε is −3.4 + 1.0i. The sphere's plasmon needs ε₁ near −3.5 and a small ε₂.", "From 6.73 eV to 7.56 eV, ε₁ is negative for one polarisation and positive for another. But to count as hyperbolic it has to be larger in size than ε₂ in both, and no such range is 0.05 eV wide. Within that stretch it comes nearest at 6.84 eV, where ε is −0.58 + 8.0i along a, 0.45 + 6.7i along b and −0.24 + 7.0i along c."]}, "run_times": {"this_property": ["r²SCAN single point with independent-particle optics (6 atoms, 480 k-points, 54 empty bands, k·p interpolation between the k-points): 25 min on 4 vCPUs (AMD EPYC)."]}}